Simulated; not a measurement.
{"formula": "RbInPu2Br8", "space_group": "P2/m", "property": "band gap", "method": {"name": "HSE06, without phonons or spin–orbit coupling", "program": "dft", "known_error": "We have no test on such magnets, and in our tests on four magnetic dioxides of actinides HSE06 missed the measured gap by 0.3 eV on average."}, "notes": ["Whether the gap is direct is judged in the zone of the magnetic cell, which is twice as large as the crystal's primitive cell and folds its bands.", "Spin–orbit coupling, which is left out, splits a partly filled f shell, and may change this gap markedly.", "The remaining notes are on the crystal's structure and ground state.", "A partly filled 5f shell has several states in r²SCAN, and a calculation can end in one that is up to 0.1 eV per atom above the lowest, with another gap and another ranking of the magnetic orders.", "r²SCAN puts the filled 5f levels of plutonium too high and the empty ones too low, so the real gap may be much wider than r²SCAN's, as it was by 1.5 to 2 eV in our tests of three dioxides.", "r²SCAN+rVV10 can choose the wrong magnetic order, or give one to a crystal that really has none."], "caution": "The crystal's structure or ground state is in some doubt; see the notes after the results.", "values": {"band_gap_eV": 2.58, "gap_type": "indirect", "least_direct_gap_eV": 2.62, "band_gap_with_spin_orbit_eV": null}, "structure": {"cell": {"a": 6.512, "b": 8.876, "c": 7.89, "beta": 89.73}, "sites": [["Rb", "1a", 0, 0, 0], ["In", "1b", 0, 0.5, 0], ["Pu", "2l", 0.5, 0.2524, 0.5], ["Br", "2m", 0.2519, 0, 0.6216], ["Br", "2n", 0.2479, 0.5, 0.628], ["Br", "4o", 0.2832, 0.2596, 0.193]], "relaxed_in": "r²SCAN+rVV10", "starting_structure": "a calculated one from the Alexandria database"}, "ground_state": {"method": "r²SCAN+rVV10", "program": "dft", "energy_above_hull_meV_per_atom": 85, "band_gap_eV": 1.06, "band_gap_with_spin_orbit_eV": 0.86, "magnetic_order": "antiferromagnetic"}, "notes_on_the_results": {"notes": ["HSE06 with spin–orbit coupling isn't set up here for magnets. The change that the coupling makes in r²SCAN+rVV10 would leave a gap of 2.39 eV, but what it does to this partly filled shell there needn't hold in HSE06.", "The remaining notes are on the crystal's structure and ground state.", "The ground state's moments on plutonium are the spins alone, without the orbital moments that spin–orbit coupling brings. The real moments on plutonium, and their order, may be quite different, or they may vanish."]}, "run_times": {"this_property": ["HSE06 single point with band energies, 2 runs (24 atoms, 8 k-points, bands at 4 k-points, spin-polarised): 11 to 28 min each on 32 vCPUs (Intel Xeon).", "PBEsol+U single point, 2 runs (24 atoms, 6 k-points, spin-polarised): 60 to 86 s each on 4 vCPUs (Intel Xeon).", "PBEsol+U search for the lowest filling of the orbitals (24 atoms, 6 k-points, spin-polarised, light settings): 8.5 min on 4 vCPUs (Intel Xeon).", "Together these used 21 vCPU-hours."]}}